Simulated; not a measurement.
{"formula": "ZrSiS", "space_group": "P4/nmm", "property": "the elastic constants, and the bulk, shear and Young's moduli", "method": {"name": "small strains, starting from the crystal as relaxed in revTPSS", "program": "VASP 6.6.1", "run_in": "revTPSS", "as_run": ["VASP strained the relaxed crystal, in revTPSS."], "in_general": "The cell is strained slightly along each independent direction, its atoms are relaxed, and the elastic constants are read from the stresses, in the ground state's own method and magnetic order. The moduli are Hill's means for a dense polycrystal at 0 K. They say how a perfect crystal gives at first, and nothing of when it yields or breaks. Our DFT code, VASP or ABINIT gives the forces and stresses, and our own scripts fit the constants to them. Outside our DFT code they also relax the atoms, and they correct VASP's stress for its cutoff."}, "notes": ["VASP strained the relaxed crystal, in revTPSS."], "values": {"bulk_modulus_in_GPa": 137, "shear_modulus_in_GPa": 97, "Young's_modulus_in_GPa": 235}, "structure": {"origin_choice": 2, "cell": {"a": 3.536, "c": 8.09}, "sites": [["Zr", "2c", 0.25, 0.25, 0.269], ["Si", "2a", 0.75, 0.25, 0], ["S", "2c", 0.25, 0.25, 0.6215]], "relaxed_in": "revTPSS", "starting_structure": "a measured one from the Crystallography Open Database"}, "notes_on_the_results": {"notes": ["Elastic constants in GPa (atoms relaxed under strains of about 2%, x along a and y in the plane of a and b): C₁₁ = 266, C₁₂ = 80.3, C₁₃ = 81.2, C₃₃ = 218, C₄₄ = 93.5, C₆₆ = 139.", "A polycrystal, by Hill's mean: bulk modulus 137 GPa, shear modulus 97.1 GPa, Young's modulus 235 GPa, Poisson's ratio 0.21."]}, "run_times": {"this_calculation": ["The learned potential PET-OMat, finite-difference Hessian to precondition DFT's relaxation, 4 runs (6 atoms): 12 s each on 4 vCPUs (AMD EPYC), summing to 48 s.", "VASP, revTPSS relaxation in a fixed cell for the elastic constants, 2 runs (6 atoms, 3,249 k-points): 8.7 min (3 steps) and 14 min (4 steps) on 32 vCPUs.", "VASP, revTPSS relaxation in a fixed cell for the elastic constants, 2 runs (6 atoms, 3,249 k-points): 11 min (4 steps) and 11 min (3 steps) on 16 vCPUs (AMD EPYC).", "Together these used 18 vCPU-hours."]}}